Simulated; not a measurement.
{"formula": "Na2Au2Si", "space_group": "C2/c", "property": "plasma frequency and Fermi velocity", "method": {"name": "r²SCAN", "program": "The DFT code and BoltzTraP2 26.3.1", "known_error": "In our tests on 28 metals, its plasma frequencies missed the measured ones by 13% in the median and were mostly too high, most of all in the magnets Fe and FeSn, at 1.7 and 2.6 times the measured."}, "notes": ["BoltzTraP2 interpolated the bands from 723 irreducible k-points. The sums over the Fermi surface are at 300 K, without spin–orbit coupling. The plasma frequency is Drude's, unscreened. All electrons are taken to have one mean free path λ, which isn't calculated. Correlations that make electrons heavier are left out."], "structure": {"cell": {"a": 9.591, "b": 5.778, "c": 7.821, "beta": 99.59}, "sites": [["Na", "8f", 0.1534, 0.116, 0.1603], ["Au", "8f", 0.1243, 0.3622, 0.4992], ["Si", "4e", 0, 0.5914, 0.25]], "relaxed_in": "r²SCAN", "starting_structure": "a calculated one from the Alexandria database"}, "values": {"plasma_frequency_eV": 4.12, "rms_fermi_velocity_1e5_m_per_s": 7.28, "resistivity_times_mean_free_path_1e-16_ohm_m2": 22.7, "lowest_plasma_frequency_eV": 2.93, "highest_plasma_frequency_eV": 5.44, "resistivity_times_mean_free_path_along_best_axis_1e-16_ohm_m2": 13.8, "resistivity_times_mean_free_path_along_worst_axis_1e-16_ohm_m2": 40.8}, "ground_state": {"method": "r²SCAN", "program": "dft", "energy_above_hull_meV_per_atom": 49, "magnetic_order": "none"}, "notes_on_the_results": {"notes": ["The plasma frequency is 5.44 eV at 14° from c, 3.59 at 14° from the normal to the bc plane and 2.93 along b, with a root mean square of 4.12. On their own k-mesh, these sums have 0.26 states per eV and atom at the Fermi level.", "The resistivity times λ is 13.8 × 10⁻¹⁶ Ω m² at 14° from c, 28.5 at 14° from the normal to the bc plane and 40.8 along b, with a harmonic mean of 22.7.", "The remaining notes are on the crystal's structure and ground state.", "The crystal lies 49 meV per atom above another structure of this formula, one from our own calculations in space group Fdd2."]}, "run_times": {"this_property": ["r²SCAN single point with band energies, 5 runs (10 atoms, 196 k-points): from 5 s (bands at 113 k-points) to 12 s (bands at 723 k-points) on 16 vCPUs (AMD EPYC), summing to 46 s.", "BoltzTraP2, band interpolation and Boltzmann transport, 3 runs (10 atoms, 4 bands): from 6 s (113 irreducible k-points) to 9 s (277 irreducible k-points) on 4 vCPUs (Intel Xeon), summing to 23 s.", "Together these used 14 vCPU-minutes."]}}